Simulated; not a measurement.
{"formula": "LaMg2Ni", "space_group": "Cmcm", "property": "shifts of the vibrations at Γ with pressure", "method": {"name": "harmonic modes at Γ, from force constants by perturbation theory in r²SCAN, in cells with 2% less and more volume, with the shape and atoms relaxed", "program": "The DFT code, with our own scripts for the modes and their slopes", "known_error": "In our only test on a metal, Sb, the slope was nearly twice the measured one, while in 14 insulators without moments, half of 62 measured slopes, all under 10 cm⁻¹ per GPa, were met within 0.4."}, "notes": ["A Grüneisen parameter is −d ln ν/d ln V, and a slope is that times the frequency over the bulk modulus, both at zero pressure and 0 K.", "In our tests, two codes' Grüneisen parameters differed by up to 0.15 for lines above 170 cm⁻¹, and mostly by up to 0.4 for those from 90 to 150, and none under 90 was compared. For a line near 90 cm⁻¹ that pressure softens fast, they were −5.9 and −4.4.", "In our tests on 20 non-magnetic metals in r²SCAN, 1.5 times the k-points along each axis changed the highest line's Grüneisen parameter by 3% or less in 18, and by 10 and 14% in the other two.", "The k-points can move a metal's low modes far: in our tests a denser mesh raised one by half in one metal, and made a large imaginary one real in another."], "caution": "Some of these results are doubtful; see the notes after them.", "structure": {"cell": {"a": 4.308, "b": 10.076, "c": 8.223}, "sites": [["La", "4c", 0, 0.0549, 0.25], ["Mg", "8f", 0, 0.3425, 0.0546], ["Ni", "4c", 0, 0.7818, 0.25]], "relaxed_in": "r²SCAN", "starting_structure": "a measured one from the Crystallography Open Database"}, "values": {"highest_mode_slope_cm-1_per_GPa": 5.3, "highest_mode_gruneisen_parameter": 1.08, "least_gruneisen_parameter_of_modes_from_50_cm-1": 0.4, "modes": [{"frequency_cm-1": 66, "symmetry": "B1g", "allowed_in": "Raman", "gruneisen_parameter": 0.4, "slope_cm-1_per_GPa": 0.6, "kinetic_energy_and_motion": "La 95%"}, {"frequency_cm-1": 79, "symmetry": "Ag", "allowed_in": "Raman", "gruneisen_parameter": 1.1, "slope_cm-1_per_GPa": 1.6, "kinetic_energy_and_motion": "La 82%"}, {"frequency_cm-1": 89, "symmetry": "Ag", "allowed_in": "Raman", "gruneisen_parameter": 2.6, "slope_cm-1_per_GPa": 4.4, "kinetic_energy_and_motion": "Ni 86%"}, {"frequency_cm-1": 90, "symmetry": "B3g", "allowed_in": "Raman", "gruneisen_parameter": 1.4, "slope_cm-1_per_GPa": 2.3, "kinetic_energy_and_motion": "La 93%"}, {"frequency_cm-1": 93, "symmetry": "B3u", "allowed_in": "infrared", "gruneisen_parameter": 1.6, "slope_cm-1_per_GPa": 2.8, "kinetic_energy_and_motion": "Ni 62%, La 36%"}, {"frequency_cm-1": 97, "symmetry": "B2u", "allowed_in": "infrared", "gruneisen_parameter": 2.7, "slope_cm-1_per_GPa": 5.0, "kinetic_energy_and_motion": "Ni 71%, La 29%"}, {"frequency_cm-1": 101, "symmetry": "B1u", "allowed_in": "infrared", "gruneisen_parameter": 1.1, "slope_cm-1_per_GPa": 2.1, "kinetic_energy_and_motion": "Ni 58%, La 37%"}, {"frequency_cm-1": 110, "symmetry": "B1g", "allowed_in": "Raman", "gruneisen_parameter": 1.6, "slope_cm-1_per_GPa": 3.3, "kinetic_energy_and_motion": "Ni 94%"}, {"frequency_cm-1": 141, "symmetry": "B3g", "allowed_in": "Raman", "gruneisen_parameter": 1.5, "slope_cm-1_per_GPa": 3.9, "kinetic_energy_and_motion": "Ni 92%"}, {"frequency_cm-1": 175, "symmetry": "B1u", "allowed_in": "infrared", "gruneisen_parameter": 0.99, "slope_cm-1_per_GPa": 3.3, "kinetic_energy_and_motion": "Mg 95%"}, {"frequency_cm-1": 185, "symmetry": "Au", "allowed_in": "neither Raman nor infrared", "gruneisen_parameter": 1.49, "slope_cm-1_per_GPa": 5.2, "kinetic_energy_and_motion": "Mg 100%"}, {"frequency_cm-1": 193, "symmetry": "B2u", "allowed_in": "infrared", "gruneisen_parameter": 1.1, "slope_cm-1_per_GPa": 4.0, "kinetic_energy_and_motion": "Mg 84%"}, {"frequency_cm-1": 204, "symmetry": "B3u", "allowed_in": "infrared", "gruneisen_parameter": 1.7, "slope_cm-1_per_GPa": 6.5, "kinetic_energy_and_motion": "Mg 78%"}, {"frequency_cm-1": 208, "symmetry": "B3g", "allowed_in": "Raman", "gruneisen_parameter": 1.52, "slope_cm-1_per_GPa": 6.0, "kinetic_energy_and_motion": "Mg 98%"}, {"frequency_cm-1": 210, "symmetry": "B1u", "allowed_in": "infrared", "gruneisen_parameter": 1.72, "slope_cm-1_per_GPa": 6.8, "kinetic_energy_and_motion": "Mg 81%"}, {"frequency_cm-1": 232, "symmetry": "Ag", "allowed_in": "Raman", "gruneisen_parameter": 1.59, "slope_cm-1_per_GPa": 7.0, "kinetic_energy_and_motion": "Mg 100%"}, {"frequency_cm-1": 235, "symmetry": "B2u", "allowed_in": "infrared", "gruneisen_parameter": 1.41, "slope_cm-1_per_GPa": 6.2, "kinetic_energy_and_motion": "Mg 96%"}, {"frequency_cm-1": 253, "symmetry": "B3g", "allowed_in": "Raman", "gruneisen_parameter": 1.2, "slope_cm-1_per_GPa": 5.7, "kinetic_energy_and_motion": "Mg 100%"}, {"frequency_cm-1": 260, "symmetry": "Ag", "allowed_in": "Raman", "gruneisen_parameter": 1.26, "slope_cm-1_per_GPa": 6.2, "kinetic_energy_and_motion": "Mg 95%"}, {"frequency_cm-1": 260, "symmetry": "B1g", "allowed_in": "Raman", "gruneisen_parameter": 1.13, "slope_cm-1_per_GPa": 5.5, "kinetic_energy_and_motion": "Mg 98%"}, {"frequency_cm-1": 262, "symmetry": "B2g", "allowed_in": "Raman", "gruneisen_parameter": 1.08, "slope_cm-1_per_GPa": 5.3, "kinetic_energy_and_motion": "Mg 100%"}], "bulk_modulus_GPa": 53, "percent_change_of_axes_for_1_percent_of_volume": {"a": 0.34, "b": 0.3, "c": 0.36}}, "ground_state": {"method": "r²SCAN", "program": "dft", "energy_above_hull_meV_per_atom": 0, "magnetic_order": "none"}, "notes_on_the_results": {"notes": ["If it's really a metal, free electrons largely hide the infrared lines.", "A separate calculation of its harmonic spectrum, by frozen waves, found no imaginary mode at its own wavevectors."]}, "run_times": {"this_property": ["r²SCAN relaxation in a fixed cell, 8 runs (8 atoms, 540 k-points): from 10 s (1 step) to 21 s (4 steps) on 16 vCPUs (AMD EPYC), summing to 2.0 min.", "r²SCAN DFPT Γ-point phonons with their ground state, 3 runs (8 atoms, 540 k-points): 8.3 to 8.9 min each on 16 vCPUs (AMD EPYC), summing to 26 min.", "Together these used 7.3 vCPU-hours."]}}